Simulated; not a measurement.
{"formula": "Nb3TeBr3Cl4", "space_group": "P3m1", "property": "electric field gradients and quadrupole couplings", "method": {"name": "r²SCAN+rVV10", "program": "dft", "known_error": "In our tests on 74 crystals, 83 quadrupole couplings of various elements lay typically 10% from the measured ones, and within 25% four times in five, though small ones can be far off."}, "notes": ["The gradients are for atoms at rest. Vzz is the tensor's principal value of largest size. A coupling is the size of eQVzz/h, for the isotope's tabulated quadrupole moment Q (Stone, IAEA, INDC(NDS)-0833, 2021). A site's number counts its element's sites in the structure's order.", "Spin–orbit coupling is left out, which can move the gradients at and beside Te. In our tests it moved some heavy elements' by next to nothing, and Bi's in Bi₂Se₃ by over half."], "caution": "Some of these results are doubtful; see the notes after them.", "values": {"sites": {"Nb": {"Vzz_1e21_V_per_m2": -8.28, "asymmetry": 0.12, "isotope": "93Nb", "quadrupole_coupling_size_MHz": 64.0, "highest_NQR_line_MHz": 10.7}, "Te": {"Vzz_1e21_V_per_m2": -2.6, "asymmetry": 0.0}, "Br": {"Vzz_1e21_V_per_m2": 17.3, "asymmetry": 0.95, "isotope": "79Br", "quadrupole_coupling_size_MHz": 129, "highest_NQR_line_MHz": 73.5}, "Cl1": {"Vzz_1e21_V_per_m2": -5.02, "asymmetry": 0.0, "Vzz_axis": "along c", "isotope": "35Cl", "quadrupole_coupling_size_MHz": 9.93, "highest_NQR_line_MHz": 4.96}, "Cl2": {"Vzz_1e21_V_per_m2": -4.95, "asymmetry": 0.18, "Vzz_axis": "at 89° to its shortest bond (to Nb)", "isotope": "35Cl", "quadrupole_coupling_size_MHz": 9.78, "highest_NQR_line_MHz": 4.92}}}, "structure": {"cell": {"a": 7.05, "c": 6.592}, "sites": [["Nb", "3d", 0.1373, 0.8627, 0], ["Te", "1a", 0, 0, 0.3191], ["Br", "3d", 0.5017, 0.4983, 0.2179], ["Cl", "1b", "1/3", "2/3", 0.8009], ["Cl", "3d", 0.8345, 0.1655, 0.7648]], "relaxed_in": "r²SCAN+rVV10", "starting_structure": "a calculated one, made by putting other elements into a structure from the Materials Project or the Crystallography Open Database and relaxing it with the learned potential PET-OMat"}, "ground_state": {"method": "r²SCAN+rVV10", "program": "dft", "energy_above_hull_meV_per_atom": 15, "magnetic_order": "none"}, "notes_on_the_results": {"notes": ["By Löwdin's projections, Cl1's p orbital along the axis of Vzz holds 1.87 electrons, and the two across it 1.79 each on average; Cl2's p orbital along the axis of Vzz holds 1.81 electrons, and the two across it 1.73 each on average. These counts move charge from anions to cations, so they compare only between sites with like neighbours, and to about 0.03 electron. In our tests an imbalance of under 0.2 electron followed the gradient poorly.", "Where the asymmetry is near 1, Vzz's sign and axis say little.", "The remaining notes are on the crystal's structure and ground state.", "At its size, the gap in r²SCAN+rVV10 is typically 20 to 40% too narrow, by our tests, and can be under half the real one."]}, "run_times": {"this_property": ["r²SCAN+rVV10 single point with electric field gradients (11 atoms, 162 k-points): 35 s on 4 vCPUs (Intel Xeon).", "r²SCAN+rVV10 single point (11 atoms, 162 k-points): 43 s on 4 vCPUs (Intel Xeon).", "Together these used 5.2 vCPU-minutes."]}}